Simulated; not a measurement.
{"material": "amorphous Y₁O₀.₉₁N₀.₃₉ on InP", "family": "amorphous insulators on silicon, germanium and other cubic channels", "design": {"channel": "InP", "host": "Y", "guest": null, "share": 0.4, "nitrogen": 0.3}, "what": "one periodic stack of amorphous Y₁O₀.₉₁N₀.₃₉ and InP(001), with two interfaces", "formula": "In48Y61N27O63P40", "method": "A stack is periodic, with two abrupt interfaces on InP(001), and has no native oxide, interlayer, hydrogen or fixed charge. Both of the channel's faces end in In. The insulator has just enough extra anions to take the electrons of the faces' cut bonds. The insulator was melted and quenched between the faces by the learned potential PET-MAD, with every mass set to 25 u, under restraints that keep the channel whole, its back bonds free of anions, the anions apart and the film unpolarised. Then r²SCAN relaxed it for up to about eight steps at one k-point, with the channel's inner planes held, and lined up the two sides by the potentials at their atoms. The insulator's edges are medians over 6 cells of the glass alone, which PET-MAD quenched and r²SCAN relaxed. They are from PBE0 with 1/ε∞ of exact exchange, in one snapshot of PET-MAD's zero-point and 300 K vibrations. The channel's edges are HSE06's at r²SCAN's lattice, with the valence edge raised as spin–orbit coupling raises r²SCAN's. The code is our DFT code, but for the channel's lattice and spin–orbit shift and the glass's ε∞, which are VASP's.", "check_against_measurements": {"summary": "This method failed its check, against internal photoemission from one group on 12 channels and photoemission from seven groups on silicon. Between channels, a change in the insulator's conduction edge over the channel's valence edge was 0.68 eV off (root mean square), where 0.5 was allowed and predicting no change gives 0.70. A change of insulator was 0.69 eV off for electrons, against 0.64, and 0.87 for holes, against 0.92. Without silica, both were about twice as far off as predicting no change. Against internal photoemission, the conduction edges of insulators other than silica lay 0.5 eV too low on silicon, on average, and 0.5 eV too high on germanium. Barriers for holes were 0.7 eV too high on average, and Al₂O₃'s and HfO₂'s on silicon 0.9 to 2.3 eV too high. Nine of the alloy channels weren't compared, SiGe among them. The channel's gap, which the barrier for electrons subtracts, is unchecked, as are the density, the permittivity and the bonds.", "properties": {}}, "caveats": ["The potential feels no long-range field, and it sets where the ions near the interface end up, and so the interface's dipole. Melting eight pairs again in r²SCAN moved their mean barriers by up to 0.7 eV, and the standard errors leave that out.", "A stack has a gap if r²SCAN gives it over 0.3 eV at its one k-point. The others are averaged in, and the mean is unsound if they are the majority.", "By our own rule, a cell is partly crystallised if its cations' strongest Bragg peak is over half a perfect crystal's. Glassy ones have 0.15 to 0.4 of it, and some lie between.", "The hybrid's gaps of these glasses can miss those of real films by about 2 eV either way. Silica's is 9.9 eV against a measured 8.9 (Afanas'ev and Stesmans, 2000)."], "caution": "Some of these results are doubtful; see the notes after them.", "this_stack": {"electron_barrier_ev": 1.806, "hole_barrier_ev": 0.305, "r2scan_gap_at_one_k_point_ev": 1.088}, "mean_of_all_stacks": {"electron_barrier_ev": 1.646, "hole_barrier_ev": 0.465, "percent_with_a_gap": 80.0}, "partly_crystallised": false, "strongest_bragg_peak_of_the_cations": 0.25, "mean_atom_of_the_channel_faces": {"bonds_to_insulator_anions": 1.875, "bonds_to_insulator_cations": 0.062, "bonds_along_the_face": 0.125, "share_with_under_four_bonds": 0.125}, "largest_force_left_ev_angstrom": 0.06, "quench_ps": 13.8, "structure_from_learned_potential": {"lattice_angstrom": [[11.81, 0.0, 0.0], [0.0, 11.81, 0.0], [0.0, 0.0, 33.985]], "sites_fractional": [["In", 0.0441, 0.0411, 0.4266], ["In", 0.2499, 0.2481, 0.4366], ["In", 0.0095, 0.5126, 0.438], ["In", 0.2522, 0.7258, 0.4415], ["In", 0.4467, 0.9578, 0.4434], ["In", 0.7791, 0.2762, 0.4409], ["In", 0.5274, 0.5349, 0.4338], ["In", 0.7529, 0.7322, 0.427], ["P", 0.1317, 0.3801, 0.3935], ["P", 0.3763, 0.1175, 0.3947], ["P", 0.1354, 0.8722, 0.3944], ["P", 0.3787, 0.6295, 0.3898], ["P", 0.6247, 0.3715, 0.3962], ["P", 0.8768, 0.1315, 0.393], ["P", 0.6196, 0.884, 0.3975], ["P", 0.8863, 0.6176, 0.3868], ["In", 0.0048, 0.2564, 0.3482], ["In", 0.2516, 0.0, 0.3475], ["In", 0.0051, 0.7557, 0.3478], ["In", 0.2531, 0.502, 0.3478], ["In", 0.5008, 0.2486, 0.3496], ["In", 0.7493, 0.0018, 0.3493], ["In", 0.5033, 0.7563, 0.3479], ["In", 0.7477, 0.4956, 0.3481], ["P", 0.125, 0.125, 0.3041], ["P", 0.375, 0.375, 0.3041], ["P", 0.125, 0.625, 0.3041], ["P", 0.375, 0.875, 0.3041], ["P", 0.625, 0.125, 0.3041], ["P", 0.875, 0.375, 0.3041], ["P", 0.625, 0.625, 0.3041], ["P", 0.875, 0.875, 0.3041], ["In", 0.0, 0.0, 0.2606], ["In", 0.25, 0.25, 0.2606], ["In", 0.0, 0.5, 0.2606], ["In", 0.25, 0.75, 0.2606], ["In", 0.5, 0.0, 0.2606], ["In", 0.75, 0.25, 0.2606], ["In", 0.5, 0.5, 0.2606], ["In", 0.75, 0.75, 0.2606], ["P", 0.125, 0.375, 0.2172], ["P", 0.375, 0.125, 0.2172], ["P", 0.125, 0.875, 0.2172], ["P", 0.375, 0.625, 0.2172], ["P", 0.625, 0.375, 0.2172], ["P", 0.875, 0.125, 0.2172], ["P", 0.625, 0.875, 0.2172], ["P", 0.875, 0.625, 0.2172], ["In", 0.0, 0.25, 0.1738], ["In", 0.25, 0.0, 0.1738], ["In", 0.0, 0.75, 0.1738], ["In", 0.25, 0.5, 0.1738], ["In", 0.5, 0.25, 0.1738], ["In", 0.75, 0.0, 0.1738], ["In", 0.5, 0.75, 0.1738], ["In", 0.75, 0.5, 0.1738], ["P", 0.125, 0.125, 0.1303], ["P", 0.375, 0.375, 0.1303], ["P", 0.125, 0.625, 0.1303], ["P", 0.375, 0.875, 0.1303], ["P", 0.625, 0.125, 0.1303], ["P", 0.875, 0.375, 0.1303], ["P", 0.625, 0.625, 0.1303], ["P", 0.875, 0.875, 0.1303], ["In", 0.9997, 0.9986, 0.0867], ["In", 0.2617, 0.2394, 0.0883], ["In", 0.9933, 0.5071, 0.0892], ["In", 0.2548, 0.7469, 0.0861], ["In", 0.5062, 0.9925, 0.0855], ["In", 0.7441, 0.2575, 0.0853], ["In", 0.5061, 0.4955, 0.0853], ["In", 0.7436, 0.7567, 0.0858], ["P", 0.1202, 0.3679, 0.0513], ["P", 0.3824, 0.1137, 0.0406], ["P", 0.1254, 0.8668, 0.0422], ["P", 0.3937, 0.6323, 0.0387], ["P", 0.6237, 0.3769, 0.0358], ["P", 0.8633, 0.1207, 0.0446], ["P", 0.6305, 0.8826, 0.0352], ["P", 0.8727, 0.6297, 0.044], ["In", 0.0158, 0.2221, 0.0096], ["In", 0.234, 0.0048, 0.9992], ["In", 0.9577, 0.7871, 0.002], ["In", 0.2531, 0.4913, 0.0168], ["In", 0.527, 0.2056, 0.9939], ["In", 0.7574, 0.0186, 0.9859], ["In", 0.5565, 0.7316, 0.9865], ["In", 0.7469, 0.5252, 0.9952], ["Y", 0.0156, 0.5373, 0.5623], ["N", 0.9078, 0.1264, 0.8896], ["Y", 0.4176, 0.0348, 0.7071], ["Y", 0.6249, 0.8335, 0.7289], ["Y", 0.5191, 0.2461, 0.4961], ["Y", 0.9253, 0.4915, 0.8342], ["Y", 0.3438, 0.0423, 0.8946], ["O", 0.3528, 0.9515, 0.5635], ["O", 0.8845, 0.3978, 0.5552], ["O", 0.1217, 0.8973, 0.5254], ["Y", 0.9034, 0.6661, 0.6545], ["Y", 0.7162, 0.3058, 0.812], ["Y", 0.1987, 0.5719, 0.7576], ["O", 0.6359, 0.8774, 0.5099], ["Y", 0.0582, 0.1164, 0.6816], ["O", 0.9723, 0.9885, 0.8095], ["Y", 0.8221, 0.2601, 0.9267], ["O", 0.0424, 0.4877, 0.7331], ["N", 0.0634, 0.4162, 0.8774], ["N", 0.6957, 0.6597, 0.9554], ["O", 0.5684, 0.6246, 0.8604], ["O", 0.7389, 0.3108, 0.7367], ["O", 0.6947, 0.1187, 0.8098], ["N", 0.4457, 0.1731, 0.8568], ["Y", 0.5075, 0.049, 0.8093], ["O", 0.2649, 0.7369, 0.7304], ["O", 0.1877, 0.6292, 0.5533], ["N", 0.7674, 0.9298, 0.7021], ["O", 0.4349, 0.7161, 0.5633], ["O", 0.7057, 0.3361, 0.8799], ["O", 0.5647, 0.4005, 0.7931], ["N", 0.8901, 0.9127, 0.9629], ["O", 0.0563, 0.6116, 0.81], ["O", 0.4753, 0.8287, 0.6902], ["N", 0.725, 0.8527, 0.8709], ["N", 0.9496, 0.0579, 0.6264], ["Y", 0.7457, 0.2536, 0.5438], ["N", 0.5644, 0.9986, 0.7483], ["Y", 0.0865, 0.4172, 0.6705], ["O", 0.4492, 0.7241, 0.9376], ["O", 0.0016, 0.3093, 0.9554], ["N", 0.3192, 0.479, 0.7182], ["Y", 0.2064, 0.2605, 0.9415], ["N", 0.5509, 0.662, 0.7631], ["O", 0.3328, 0.0056, 0.7679], ["O", 0.7462, 0.2511, 0.608], ["O", 0.5346, 0.438, 0.9304], ["Y", 0.7254, 0.696, 0.8196], ["Y", 0.5583, 0.1894, 0.6216], ["N", 0.0442, 0.5642, 0.6262], ["Y", 0.5203, 0.5289, 0.5889], ["O", 0.2305, 0.0159, 0.6719], ["O", 0.3082, 0.6452, 0.8091], ["O", 0.0902, 0.9684, 0.726], ["Y", 0.3437, 0.8225, 0.7947], ["Y", 0.6627, 0.5025, 0.7457], ["Y", 0.9367, 0.3058, 0.7443], ["O", 0.1827, 0.1231, 0.5621], ["Y", 0.3965, 0.3771, 0.6669], ["N", 0.8936, 0.3959, 0.4693], ["Y", 0.7152, 0.1086, 0.7305], ["N", 0.4322, 0.9093, 0.8491], ["Y", 0.7624, 0.518, 0.5102], ["Y", 0.1704, 0.837, 0.6873], ["O", 0.4342, 0.0744, 0.4939], ["N", 0.9079, 0.3134, 0.8096], ["Y", 0.0124, 0.801, 0.8261], ["Y", 0.2686, 0.3022, 0.7475], ["O", 0.9963, 0.7557, 0.7025], ["N", 0.8595, 0.7816, 0.7839], ["N", 0.1237, 0.1223, 0.976], ["Y", 0.0127, 0.2829, 0.5051], ["Y", 0.0333, 0.0253, 0.9238], ["Y", 0.1982, 0.5354, 0.8496], ["Y", 0.5284, 0.988, 0.5475], ["Y", 0.2556, 0.6022, 0.6139], ["O", 0.6316, 0.3863, 0.5222], ["O", 0.9184, 0.3193, 0.6699], ["Y", 0.4207, 0.6487, 0.707], ["O", 0.5659, 0.3814, 0.6379], ["Y", 0.4608, 0.5363, 0.8133], ["N", 0.355, 0.8389, 0.4799], ["O", 0.1082, 0.2549, 0.6303], ["Y", 0.3836, 0.5438, 0.9251], ["Y", 0.0044, 0.0124, 0.5649], ["Y", 0.5303, 0.7107, 0.5053], ["N", 0.7026, 0.1628, 0.4832], ["O", 0.4624, 0.0211, 0.6375], ["Y", 0.1544, 0.7716, 0.9268], ["Y", 0.2752, 0.495, 0.5095], ["O", 0.1772, 0.205, 0.8007], ["O", 0.2617, 0.7951, 0.6281], ["Y", 0.2979, 0.2781, 0.8443], ["O", 0.6299, 0.8996, 0.5949], ["O", 0.9114, 0.1212, 0.7304], ["Y", 0.9173, 0.914, 0.7395], ["N", 0.1924, 0.1578, 0.8872], ["Y", 0.9956, 0.7771, 0.4955], ["O", 0.0182, 0.6739, 0.955], ["Y", 0.933, 0.2465, 0.6087], ["Y", 0.2755, 0.7899, 0.5421], ["Y", 0.2346, 0.3116, 0.5865], ["O", 0.3935, 0.2245, 0.7082], ["O", 0.8323, 0.6183, 0.8737], ["N", 0.6608, 0.6228, 0.4641], ["N", 0.4414, 0.6122, 0.6413], ["O", 0.8406, 0.8012, 0.6174], ["Y", 0.8383, 0.7726, 0.916], ["O", 0.8949, 0.659, 0.5317], ["Y", 0.7572, 0.7868, 0.562], ["Y", 0.1498, 0.0287, 0.7829], ["O", 0.3601, 0.444, 0.8714], ["Y", 0.2946, 0.0568, 0.6149], ["O", 0.2456, 0.4299, 0.6369], ["O", 0.3968, 0.1996, 0.9443], ["O", 0.018, 0.8445, 0.891], ["O", 0.8263, 0.4508, 0.9441], ["Y", 0.8144, 0.0145, 0.8442], ["N", 0.7884, 0.5347, 0.7905], ["O", 0.2355, 0.9343, 0.9393], ["O", 0.8723, 0.9162, 0.5323], ["O", 0.1144, 0.2653, 0.7167], ["N", 0.1196, 0.6299, 0.4711], ["O", 0.3724, 0.2295, 0.6171], ["O", 0.5704, 0.1655, 0.5561], ["O", 0.6524, 0.6296, 0.5523], ["O", 0.2343, 0.4543, 0.9576], ["Y", 0.6841, 0.5217, 0.9041], ["O", 0.3573, 0.4625, 0.5674], ["O", 0.1751, 0.8632, 0.8105], ["N", 0.7915, 0.5554, 0.6969], ["O", 0.2352, 0.639, 0.8996], ["Y", 0.7785, 0.9718, 0.6404], ["O", 0.346, 0.3242, 0.4822], ["O", 0.2663, 0.4229, 0.7991], ["Y", 0.7378, 0.3482, 0.6695], ["Y", 0.9105, 0.62, 0.7465], ["O", 0.8743, 0.8476, 0.4539], ["N", 0.6679, 0.1631, 0.9562], ["Y", 0.0181, 0.4839, 0.9365], ["Y", 0.5414, 0.7973, 0.8847], ["O", 0.1283, 0.3912, 0.5373], ["Y", 0.4581, 0.8123, 0.6254], ["Y", 0.5377, 0.2658, 0.9046], ["O", 0.4201, 0.5759, 0.4832], ["O", 0.9251, 0.1682, 0.5449], ["Y", 0.7685, 0.9794, 0.4821], ["Y", 0.2487, 0.0409, 0.5099], ["O", 0.6679, 0.1569, 0.6724], ["Y", 0.0309, 0.2307, 0.8496], ["N", 0.126, 0.1437, 0.4691]]}, "structure_after_r2scan": {"lattice_angstrom": [[11.81, 0.0, 0.0], [0.0, 11.81, 0.0], [0.0, 0.0, 33.985]], "sites_fractional": [["In", 0.0406, 0.0399, 0.4265], ["In", 0.2445, 0.2463, 0.4376], ["In", 0.0049, 0.5104, 0.4376], ["In", 0.2496, 0.7235, 0.4434], ["In", 0.4424, 0.9553, 0.4443], ["In", 0.7746, 0.273, 0.4409], ["In", 0.5237, 0.5351, 0.4341], ["In", 0.7479, 0.7332, 0.4273], ["P", 0.1307, 0.3801, 0.3931], ["P", 0.3738, 0.1167, 0.3955], ["P", 0.1337, 0.8709, 0.3946], ["P", 0.3758, 0.6303, 0.3899], ["P", 0.6219, 0.3719, 0.3961], ["P", 0.8753, 0.1318, 0.392], ["P", 0.616, 0.8845, 0.3972], ["P", 0.8824, 0.6186, 0.3868], ["In", 0.0047, 0.2559, 0.3484], ["In", 0.2506, 0.9993, 0.3483], ["In", 0.0039, 0.7552, 0.3483], ["In", 0.253, 0.5017, 0.3479], ["In", 0.4989, 0.2467, 0.3503], ["In", 0.7483, 0.0009, 0.3498], ["In", 0.5022, 0.7557, 0.3484], ["In", 0.7459, 0.4944, 0.3486], ["P", 0.125, 0.125, 0.3041], ["P", 0.375, 0.375, 0.3041], ["P", 0.125, 0.625, 0.3041], ["P", 0.375, 0.875, 0.3041], ["P", 0.625, 0.125, 0.3041], ["P", 0.875, 0.375, 0.3041], ["P", 0.625, 0.625, 0.3041], ["P", 0.875, 0.875, 0.3041], ["In", 0.0, 0.0, 0.2606], ["In", 0.25, 0.25, 0.2606], ["In", 0.0, 0.5, 0.2606], ["In", 0.25, 0.75, 0.2606], ["In", 0.5, 0.0, 0.2606], ["In", 0.75, 0.25, 0.2606], ["In", 0.5, 0.5, 0.2606], ["In", 0.75, 0.75, 0.2606], ["P", 0.125, 0.375, 0.2172], ["P", 0.375, 0.125, 0.2172], ["P", 0.125, 0.875, 0.2172], ["P", 0.375, 0.625, 0.2172], ["P", 0.625, 0.375, 0.2172], ["P", 0.875, 0.125, 0.2172], ["P", 0.625, 0.875, 0.2172], ["P", 0.875, 0.625, 0.2172], ["In", 0.0, 0.25, 0.1738], ["In", 0.25, 0.0, 0.1738], ["In", 0.0, 0.75, 0.1738], ["In", 0.25, 0.5, 0.1738], ["In", 0.5, 0.25, 0.1738], ["In", 0.75, 0.0, 0.1738], ["In", 0.5, 0.75, 0.1738], ["In", 0.75, 0.5, 0.1738], ["P", 0.125, 0.125, 0.1303], ["P", 0.375, 0.375, 0.1303], ["P", 0.125, 0.625, 0.1303], ["P", 0.375, 0.875, 0.1303], ["P", 0.625, 0.125, 0.1303], ["P", 0.875, 0.375, 0.1303], ["P", 0.625, 0.625, 0.1303], ["P", 0.875, 0.875, 0.1303], ["In", 0.9992, 0.9986, 0.0862], ["In", 0.2611, 0.24, 0.088], ["In", 0.9937, 0.5068, 0.0892], ["In", 0.2542, 0.7473, 0.0859], ["In", 0.5051, 0.9929, 0.0849], ["In", 0.7434, 0.2577, 0.0849], ["In", 0.5053, 0.4958, 0.0849], ["In", 0.743, 0.7563, 0.0852], ["P", 0.1198, 0.3685, 0.051], ["P", 0.3796, 0.1136, 0.0401], ["P", 0.1223, 0.8653, 0.0421], ["P", 0.3931, 0.6339, 0.0386], ["P", 0.6215, 0.3757, 0.0353], ["P", 0.8607, 0.119, 0.0445], ["P", 0.6289, 0.8815, 0.0347], ["P", 0.8706, 0.627, 0.0438], ["In", 0.0129, 0.2233, 0.0097], ["In", 0.2296, 0.0043, 0.9986], ["In", 0.9536, 0.7852, 0.0018], ["In", 0.2548, 0.4904, 0.0162], ["In", 0.5242, 0.2054, 0.993], ["In", 0.7551, 0.017, 0.9853], ["In", 0.5507, 0.7295, 0.9861], ["In", 0.7425, 0.5258, 0.9943], ["Y", 0.007, 0.535, 0.562], ["N", 0.9033, 0.1245, 0.8906], ["Y", 0.411, 0.0309, 0.7076], ["Y", 0.6175, 0.8333, 0.7299], ["Y", 0.5135, 0.2419, 0.4967], ["Y", 0.9183, 0.4876, 0.8343], ["Y", 0.3393, 0.0421, 0.895], ["O", 0.3434, 0.9592, 0.5633], ["O", 0.8768, 0.3947, 0.5528], ["O", 0.1153, 0.8956, 0.5252], ["Y", 0.8948, 0.658, 0.655], ["Y", 0.7107, 0.3019, 0.8116], ["Y", 0.193, 0.5689, 0.7572], ["O", 0.6283, 0.8748, 0.5099], ["Y", 0.0503, 0.1111, 0.6822], ["O", 0.9656, 0.985, 0.8099], ["Y", 0.8174, 0.2597, 0.9265], ["O", 0.0378, 0.4832, 0.7322], ["N", 0.0568, 0.4136, 0.8773], ["N", 0.6906, 0.6595, 0.9548], ["O", 0.5615, 0.6236, 0.8608], ["O", 0.7343, 0.3078, 0.7384], ["O", 0.6872, 0.1157, 0.8114], ["N", 0.4393, 0.1726, 0.8564], ["Y", 0.5027, 0.0472, 0.8099], ["O", 0.2558, 0.7305, 0.7276], ["O", 0.1785, 0.6291, 0.5543], ["N", 0.7584, 0.9266, 0.7012], ["O", 0.4321, 0.7254, 0.5636], ["O", 0.701, 0.3359, 0.8799], ["O", 0.5592, 0.3997, 0.7938], ["N", 0.8872, 0.9106, 0.9626], ["O", 0.0477, 0.609, 0.8094], ["O", 0.4683, 0.8286, 0.691], ["N", 0.7209, 0.8514, 0.8709], ["N", 0.9423, 0.0501, 0.626], ["Y", 0.7392, 0.2514, 0.5439], ["N", 0.5582, 0.9988, 0.7485], ["Y", 0.0748, 0.4103, 0.6705], ["O", 0.4428, 0.7238, 0.9374], ["O", 0.9973, 0.3102, 0.9559], ["N", 0.322, 0.4764, 0.7208], ["Y", 0.2008, 0.2585, 0.9416], ["N", 0.5489, 0.661, 0.7646], ["O", 0.3237, 0.9998, 0.7674], ["O", 0.7387, 0.2498, 0.6083], ["O", 0.5303, 0.436, 0.9307], ["Y", 0.7182, 0.6939, 0.8185], ["Y", 0.5518, 0.1893, 0.6219], ["N", 0.0336, 0.5558, 0.6258], ["Y", 0.514, 0.5287, 0.5915], ["O", 0.2216, 0.0102, 0.6711], ["O", 0.3007, 0.6437, 0.8085], ["O", 0.0824, 0.9617, 0.7254], ["Y", 0.3357, 0.8224, 0.7958], ["Y", 0.6568, 0.4992, 0.7466], ["Y", 0.9303, 0.2996, 0.7448], ["O", 0.173, 0.1242, 0.5615], ["Y", 0.39, 0.3739, 0.6687], ["N", 0.8888, 0.395, 0.4683], ["Y", 0.7085, 0.1067, 0.7299], ["N", 0.4265, 0.9077, 0.8494], ["Y", 0.7547, 0.5154, 0.5095], ["Y", 0.16, 0.8338, 0.6862], ["O", 0.4302, 0.0706, 0.4939], ["N", 0.9018, 0.3087, 0.8099], ["Y", 0.0039, 0.7992, 0.826], ["Y", 0.2598, 0.2984, 0.7484], ["O", 0.9879, 0.7507, 0.7015], ["N", 0.8522, 0.7777, 0.7827], ["N", 0.1173, 0.1206, 0.9757], ["Y", 0.0043, 0.2831, 0.506], ["Y", 0.0283, 0.0225, 0.9238], ["Y", 0.1908, 0.5341, 0.849], ["Y", 0.5205, 0.9842, 0.5486], ["Y", 0.2467, 0.5967, 0.6149], ["O", 0.6269, 0.3812, 0.5195], ["O", 0.91, 0.3088, 0.6706], ["Y", 0.4155, 0.6464, 0.708], ["O", 0.5572, 0.3821, 0.6375], ["Y", 0.455, 0.5365, 0.8127], ["N", 0.351, 0.8364, 0.4809], ["O", 0.1009, 0.2494, 0.6303], ["Y", 0.3794, 0.5421, 0.924], ["Y", 0.9983, 0.0101, 0.5644], ["Y", 0.519, 0.7099, 0.5056], ["N", 0.6976, 0.1593, 0.4823], ["O", 0.4541, 0.0202, 0.6368], ["Y", 0.1504, 0.7692, 0.9271], ["Y", 0.2679, 0.4956, 0.5108], ["O", 0.1707, 0.2005, 0.801], ["O", 0.2528, 0.7943, 0.6227], ["Y", 0.2908, 0.277, 0.8445], ["O", 0.6253, 0.8969, 0.5951], ["O", 0.9057, 0.1159, 0.7306], ["Y", 0.9086, 0.9089, 0.7387], ["N", 0.1882, 0.1568, 0.8877], ["Y", 0.9903, 0.7747, 0.4959], ["O", 0.0142, 0.6722, 0.9553], ["Y", 0.9244, 0.2373, 0.6099], ["Y", 0.2645, 0.793, 0.5492], ["Y", 0.2256, 0.3122, 0.5873], ["O", 0.3801, 0.2196, 0.7078], ["O", 0.8278, 0.6156, 0.8737], ["N", 0.6547, 0.6249, 0.4642], ["N", 0.4319, 0.6149, 0.6418], ["O", 0.8312, 0.7898, 0.6168], ["Y", 0.8333, 0.77, 0.9156], ["O", 0.887, 0.6552, 0.5302], ["Y", 0.7488, 0.781, 0.5612], ["Y", 0.1409, 0.0249, 0.7823], ["O", 0.3542, 0.443, 0.8707], ["Y", 0.2862, 0.0606, 0.6153], ["O", 0.2375, 0.4258, 0.6393], ["O", 0.3942, 0.1952, 0.9439], ["O", 0.0136, 0.8408, 0.8911], ["O", 0.821, 0.4502, 0.9438], ["Y", 0.8089, 0.0136, 0.8449], ["N", 0.7835, 0.5329, 0.7905], ["O", 0.2311, 0.9331, 0.9393], ["O", 0.8665, 0.911, 0.5326], ["O", 0.1077, 0.2593, 0.7167], ["N", 0.1139, 0.6265, 0.4712], ["O", 0.3661, 0.2307, 0.616], ["O", 0.5655, 0.1618, 0.556], ["O", 0.6445, 0.6237, 0.5524], ["O", 0.2376, 0.4494, 0.9578], ["Y", 0.6782, 0.5202, 0.9033], ["O", 0.3481, 0.4674, 0.5692], ["O", 0.1662, 0.8603, 0.8103], ["N", 0.7847, 0.5462, 0.6963], ["O", 0.2258, 0.6336, 0.9003], ["Y", 0.7739, 0.9575, 0.6393], ["O", 0.3382, 0.3208, 0.4839], ["O", 0.2539, 0.4204, 0.7995], ["Y", 0.7308, 0.3483, 0.6703], ["Y", 0.9051, 0.6157, 0.747], ["O", 0.8701, 0.8473, 0.454], ["N", 0.6646, 0.1595, 0.9557], ["Y", 0.0118, 0.4836, 0.9359], ["Y", 0.5372, 0.7966, 0.885], ["O", 0.1212, 0.3921, 0.5371], ["Y", 0.4522, 0.8127, 0.6265], ["Y", 0.5321, 0.2652, 0.9035], ["O", 0.4125, 0.5725, 0.4826], ["O", 0.9162, 0.1644, 0.5447], ["Y", 0.7621, 0.9761, 0.483], ["Y", 0.243, 0.0393, 0.5101], ["O", 0.6527, 0.1662, 0.6745], ["Y", 0.0249, 0.228, 0.8499], ["N", 0.1188, 0.1435, 0.4692]]}, "definitions": "The barrier for holes is the channel's valence edge less the insulator's, and that for electrons is the insulator's conduction edge less the channel's. By our own rule, the glass's valence edge passes over one filled level for every 20 anions, which in oxides usually puts it 0.2 to 0.7 eV under the highest, and with nitrogen can put it further. Its conduction edge passes over up to as many empty levels that are spread over fewer than ten atoms.", "notes_on_the_results": {"caveats": ["Half or more of this design's stacks partly crystallised, so its mean barriers aren't those of a wholly amorphous insulator."]}, "run_times": ["r²SCAN and HSE06 on the channel's crystal in our DFT code (8 atoms): 28 s on 16 vCPUs (AMD EPYC).", "melt, quench and vibrations of the glass with PET-MAD, 6 runs (99 atoms): 997 to 1,136 s each on 4 vCPUs (Intel Xeon).", "r²SCAN relaxation of the glass in our DFT code, 6 runs (99 atoms): 90 to 743 s each on 16 vCPUs (AMD EPYC).", "levels of the glass in our DFT code, once with HSE06 and twice with dielectric-dependent PBE0, 6 runs (99 atoms): 201 to 365 s each on 16 vCPUs (AMD EPYC).", "melt and quench of the insulator on the channel with PET-MAD, 10 runs (239 atoms): 872 to 1,467 s each on 16 vCPUs (AMD EPYC).", "r²SCAN relaxation of the stack in our DFT code, 10 runs (239 atoms): 230 to 453 s each on 16 vCPUs (AMD EPYC)."]}